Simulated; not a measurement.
{"material": "amorphous Si₀.₅Ti₀.₅O₁.₇₁N₀.₁₉ on 4H-SiC", "family": "amorphous insulators on GaN and silicon carbide", "design": {"channel": "4H-SiC", "host": "Ti", "guest": "Si", "share": 0.5, "nitrogen": 0.1}, "what": "one periodic stack of amorphous Si₀.₅Ti₀.₅O₁.₇₁N₀.₁₉ and 4H-SiC(0001), with two interfaces", "formula": "Ti18C120H24N8O72Si138", "method": "Quenched from the melt with the learned potential PET-MAD, and partly relaxed in r²SCAN with the channel's inner planes held. The barriers use this stack's line-up, HSE06 edges for the channel, and dielectric-dependent PBE0 edges for the vibrating glass. The channel is two mirrored halves, whose backs are capped with hydrogen and face each other across a gap.", "check_against_measurements": {"summary": "Barriers for holes were compared with 18 photoemission values from three groups, mostly of simple oxides on GaN. A change of insulator within one group's values was 0.63 eV off, against 1.03 eV for predicting no change, but among the metal oxides alone it was hardly better than predicting no change. Barriers for electrons failed the same check (1.6 eV off, no better than no change), and oxynitrides, the interface's own dipole and the other properties are unchecked.", "properties": {"barrier for holes": {"bar": "missed, with an error in a change of 0.63 eV, where 0.5 was allowed and predicting no change gives 1.03", "least_change_taken_as_resolved": "0.65 eV"}}, "failed": {"barrier for electrons": "an error in a change of 1.63 eV, against a bar of 0.50 and 1.60 for predicting no change"}}, "known_limit": "Against 12 measured cases on GaN and SiC, ten of this method's conduction edges were within about 0.8 eV, as often high as low. MgO's was about 3 eV too low, and that of an oxide of Al and Ti 1.5 eV too high. So a change in the barrier for electrons between insulators was no better than predicting none.", "caveats": ["By our own rule, a cell is partly crystallised if its cations' strongest Bragg peak is over half a perfect crystal's. Glassy ones have 0.15 to 0.4 of it, and some lie between.", "The hybrid's gaps of these glasses can miss those of real films by about 2 eV either way. Silica's is 9.9 eV against a measured 8.9 (Afanas'ev and Stesmans, 2000), and MgO's barriers on GaN are 2.3 eV for holes and 0.1 for electrons, against a measured 1.2 and 2.8 (Supardan and colleagues, 2019)."], "against_photoemission": "This very pair wasn't compared. In the check's SiO₂ on 4H-SiC, the insulator's conduction edge over the channel's valence edge is 0.13 eV above one group's measured value, and the barrier for holes is 0.88 eV above one group's measured value. Nitrogen moves the valence edge, and this design may miss by another amount.", "quench_ps": 13.8, "partly_crystallised": false, "strongest_bragg_peak_of_the_cations": 0.356, "barriers_ev": {"electrons": 0.419, "holes": 2.024}, "r2scan_gap_at_one_k_point_ev": 1.832, "largest_force_left_ev_angstrom": 0.14, "structure_from_learned_potential": {"lattice_angstrom": [[9.228, 5.328, 0.0], [-9.228, 5.328, 0.0], [0.0, 0.0, 46.523]], "sites_fractional": [["Si", 0.0074, 0.5037, 0.5901], ["Si", 0.1676, 0.8363, 0.5886], ["Si", 0.9995, 0.9992, 0.5883], ["Si", 0.1692, 0.3345, 0.5891], ["Si", 0.3349, 0.6641, 0.5864], ["Si", 0.3298, 0.1647, 0.5893], ["Si", 0.5013, 0.5042, 0.5851], ["Si", 0.6608, 0.8347, 0.5905], ["Si", 0.503, 0.0018, 0.5891], ["Si", 0.6648, 0.3369, 0.5908], ["Si", 0.8276, 0.6646, 0.5906], ["Si", 0.8391, 0.1752, 0.5902], ["C", 0.1689, 0.6709, 0.5756], ["C", 0.3354, 0.0014, 0.5757], ["C", 0.1657, 0.1662, 0.5751], ["C", 0.3326, 0.4984, 0.5732], ["C", 0.4996, 0.8352, 0.5747], ["C", 0.4978, 0.3319, 0.5756], ["C", 0.6689, 0.6732, 0.5748], ["C", 0.8318, 0.0018, 0.5774], ["C", 0.6688, 0.1709, 0.5769], ["C", 0.8354, 0.5007, 0.5772], ["C", 0.998, 0.8306, 0.5759], ["C", 0.0039, 0.3373, 0.5754], ["Si", 0.1665, 0.6675, 0.5348], ["Si", 0.3337, 0.0001, 0.535], ["Si", 0.1666, 0.1669, 0.5349], ["Si", 0.3326, 0.4993, 0.5338], ["Si", 0.5003, 0.8338, 0.5346], ["Si", 0.4993, 0.3322, 0.5349], ["Si", 0.6678, 0.6689, 0.5347], ["Si", 0.8328, 0.0003, 0.5357], ["Si", 0.6673, 0.168, 0.5356], ["Si", 0.8337, 0.4998, 0.5359], ["Si", 0.9992, 0.8322, 0.5351], ["Si", 0.0005, 0.334, 0.5351], ["C", 0.1667, 0.5, 0.5215], ["C", 0.3333, 0.8333, 0.5215], ["C", 0.1667, 1.0, 0.5215], ["C", 0.3333, 0.3333, 0.5215], ["C", 0.5, 0.6667, 0.5215], ["C", 0.5, 0.1667, 0.5215], ["C", 0.6667, 0.5, 0.5215], ["C", 0.8333, 0.8333, 0.5215], ["C", 0.6667, 1.0, 0.5215], ["C", 0.8333, 0.3333, 0.5215], ["C", 0.0, 0.6667, 0.5215], ["C", 0.0, 0.1667, 0.5215], ["Si", 0.1667, 0.5, 0.4808], ["Si", 0.3333, 0.8333, 0.4808], ["Si", 0.1667, 1.0, 0.4808], ["Si", 0.3333, 0.3333, 0.4808], ["Si", 0.5, 0.6667, 0.4808], ["Si", 0.5, 0.1667, 0.4808], ["Si", 0.6667, 0.5, 0.4808], ["Si", 0.8333, 0.8333, 0.4808], ["Si", 0.6667, 1.0, 0.4808], ["Si", 0.8333, 0.3333, 0.4808], ["Si", 0.0, 0.6667, 0.4808], ["Si", 0.0, 0.1667, 0.4808], ["C", 0.1667, 0.6667, 0.4673], ["C", 0.3333, 0.0, 0.4673], ["C", 0.1667, 0.1667, 0.4673], ["C", 0.3333, 0.5, 0.4673], ["C", 0.5, 0.8333, 0.4673], ["C", 0.5, 0.3333, 0.4673], ["C", 0.6667, 0.6667, 0.4673], ["C", 0.8333, 0.0, 0.4673], ["C", 0.6667, 0.1667, 0.4673], ["C", 0.8333, 0.5, 0.4673], ["C", 0.0, 0.8333, 0.4673], ["C", 0.0, 0.3333, 0.4673], ["Si", 0.1667, 0.6667, 0.4267], ["Si", 0.3333, 0.0, 0.4267], ["Si", 0.1667, 0.1667, 0.4267], ["Si", 0.3333, 0.5, 0.4267], ["Si", 0.5, 0.8333, 0.4267], ["Si", 0.5, 0.3333, 0.4267], ["Si", 0.6667, 0.6667, 0.4267], ["Si", 0.8333, 0.0, 0.4267], ["Si", 0.6667, 0.1667, 0.4267], ["Si", 0.8333, 0.5, 0.4267], ["Si", 0.0, 0.8333, 0.4267], ["Si", 0.0, 0.3333, 0.4267], ["C", 1.0, 0.5, 0.4133], ["C", 0.1667, 0.8333, 0.4133], ["C", 0.0, 0.0, 0.4133], ["C", 0.1667, 0.3333, 0.4133], ["C", 0.3333, 0.6667, 0.4133], ["C", 0.3333, 0.1667, 0.4133], ["C", 0.5, 0.5, 0.4133], ["C", 0.6667, 0.8333, 0.4133], ["C", 0.5, 1.0, 0.4133], ["C", 0.6667, 0.3333, 0.4133], ["C", 0.8333, 0.6667, 0.4133], ["C", 0.8333, 0.1667, 0.4133], ["Si", 1.0, 0.5, 0.3726], ["Si", 0.1667, 0.8333, 0.3726], ["Si", 0.0, 0.0, 0.3726], ["Si", 0.1667, 0.3333, 0.3726], ["Si", 0.3333, 0.6667, 0.3726], ["Si", 0.3333, 0.1667, 0.3726], ["Si", 0.5, 0.5, 0.3726], ["Si", 0.6667, 0.8333, 0.3726], ["Si", 0.5, 1.0, 0.3726], ["Si", 0.6667, 0.3333, 0.3726], ["Si", 0.8333, 0.6667, 0.3726], ["Si", 0.8333, 0.1667, 0.3726], ["C", 0.1667, 0.6667, 0.359], ["C", 0.3333, 0.0, 0.359], ["C", 0.1667, 0.1667, 0.359], ["C", 0.3333, 0.5, 0.359], ["C", 0.5, 0.8333, 0.359], ["C", 0.5, 0.3333, 0.359], ["C", 0.6667, 0.6667, 0.359], ["C", 0.8333, 0.0, 0.359], ["C", 0.6667, 0.1667, 0.359], ["C", 0.8333, 0.5, 0.359], ["C", 0.0, 0.8333, 0.359], ["C", 0.0, 0.3333, 0.359], ["H", 0.1667, 0.6667, 0.336], ["H", 0.3333, 0.0, 0.336], ["H", 0.1667, 0.1667, 0.336], ["H", 0.3333, 0.5, 0.336], ["H", 0.5, 0.8333, 0.336], ["H", 0.5, 0.3333, 0.336], ["H", 0.6667, 0.6667, 0.336], ["H", 0.8333, 0.0, 0.336], ["H", 0.6667, 0.1667, 0.336], ["H", 0.8333, 0.5, 0.336], ["H", 0.0, 0.8333, 0.336], ["H", 0.0, 0.3333, 0.336], ["Si", 0.998, 0.4966, 0.9975], ["Si", 0.1661, 0.8292, 0.9998], ["Si", 0.9977, 0.005, 0.9997], ["Si", 0.1689, 0.3364, 0.0003], ["Si", 0.3309, 0.6661, 0.9997], ["Si", 0.3304, 0.1666, 0.0009], ["Si", 0.499, 0.5042, 0.0012], ["Si", 0.6725, 0.845, 0.9979], ["Si", 0.4982, 0.0049, 0.9994], ["Si", 0.6614, 0.3353, 0.0003], ["Si", 0.8299, 0.6658, 0.9987], ["Si", 0.833, 0.172, 0.0032], ["C", 0.1637, 0.6635, 0.0137], ["C", 0.3305, 0.999, 0.0137], ["C", 0.1653, 0.168, 0.0133], ["C", 0.3334, 0.5028, 0.0145], ["C", 0.5006, 0.8369, 0.0112], ["C", 0.4967, 0.3354, 0.0145], ["C", 0.6678, 0.6735, 0.0126], ["C", 0.8332, 0.0038, 0.0148], ["C", 0.6639, 0.1698, 0.014], ["C", 0.8324, 0.5001, 0.0123], ["C", 0.9987, 0.8348, 0.0113], ["C", 0.0021, 0.3364, 0.0138], ["Si", 0.1659, 0.6655, 0.0539], ["Si", 0.3328, 0.9994, 0.0541], ["Si", 0.1664, 0.1669, 0.0541], ["Si", 0.3332, 0.5005, 0.0545], ["Si", 0.5003, 0.834, 0.0532], ["Si", 0.4995, 0.3338, 0.0545], ["Si", 0.6672, 0.6685, 0.0537], ["Si", 0.8331, 1.0, 0.0546], ["Si", 0.6657, 0.1672, 0.0544], ["Si", 0.8336, 0.5002, 0.0535], ["Si", 0.9996, 0.8333, 0.0533], ["Si", 0.001, 0.3348, 0.0543], ["C", 0.1667, 0.5, 0.0675], ["C", 0.3333, 0.8333, 0.0675], ["C", 0.1667, 1.0, 0.0675], ["C", 0.3333, 0.3333, 0.0675], ["C", 0.5, 0.6667, 0.0675], ["C", 0.5, 0.1667, 0.0675], ["C", 0.6667, 0.5, 0.0675], ["C", 0.8333, 0.8333, 0.0675], ["C", 0.6667, 1.0, 0.0675], ["C", 0.8333, 0.3333, 0.0675], ["C", 0.0, 0.6667, 0.0675], ["C", 0.0, 0.1667, 0.0675], ["Si", 0.1667, 0.5, 0.1082], ["Si", 0.3333, 0.8333, 0.1082], ["Si", 0.1667, 1.0, 0.1082], ["Si", 0.3333, 0.3333, 0.1082], ["Si", 0.5, 0.6667, 0.1082], ["Si", 0.5, 0.1667, 0.1082], ["Si", 0.6667, 0.5, 0.1082], ["Si", 0.8333, 0.8333, 0.1082], ["Si", 0.6667, 1.0, 0.1082], ["Si", 0.8333, 0.3333, 0.1082], ["Si", 0.0, 0.6667, 0.1082], ["Si", 0.0, 0.1667, 0.1082], ["C", 0.1667, 0.6667, 0.1218], ["C", 0.3333, 0.0, 0.1218], ["C", 0.1667, 0.1667, 0.1218], ["C", 0.3333, 0.5, 0.1218], ["C", 0.5, 0.8333, 0.1218], ["C", 0.5, 0.3333, 0.1218], ["C", 0.6667, 0.6667, 0.1218], ["C", 0.8333, 0.0, 0.1218], ["C", 0.6667, 0.1667, 0.1218], ["C", 0.8333, 0.5, 0.1218], ["C", 0.0, 0.8333, 0.1218], ["C", 0.0, 0.3333, 0.1218], ["Si", 0.1667, 0.6667, 0.1624], ["Si", 0.3333, 0.0, 0.1624], ["Si", 0.1667, 0.1667, 0.1624], ["Si", 0.3333, 0.5, 0.1624], ["Si", 0.5, 0.8333, 0.1624], ["Si", 0.5, 0.3333, 0.1624], ["Si", 0.6667, 0.6667, 0.1624], ["Si", 0.8333, 0.0, 0.1624], ["Si", 0.6667, 0.1667, 0.1624], ["Si", 0.8333, 0.5, 0.1624], ["Si", 0.0, 0.8333, 0.1624], ["Si", 0.0, 0.3333, 0.1624], ["C", 1.0, 0.5, 0.1758], ["C", 0.1667, 0.8333, 0.1758], ["C", 0.0, 0.0, 0.1758], ["C", 0.1667, 0.3333, 0.1758], ["C", 0.3333, 0.6667, 0.1758], ["C", 0.3333, 0.1667, 0.1758], ["C", 0.5, 0.5, 0.1758], ["C", 0.6667, 0.8333, 0.1758], ["C", 0.5, 1.0, 0.1758], ["C", 0.6667, 0.3333, 0.1758], ["C", 0.8333, 0.6667, 0.1758], ["C", 0.8333, 0.1667, 0.1758], ["Si", 1.0, 0.5, 0.2165], ["Si", 0.1667, 0.8333, 0.2165], ["Si", 0.0, 0.0, 0.2165], ["Si", 0.1667, 0.3333, 0.2165], ["Si", 0.3333, 0.6667, 0.2165], ["Si", 0.3333, 0.1667, 0.2165], ["Si", 0.5, 0.5, 0.2165], ["Si", 0.6667, 0.8333, 0.2165], ["Si", 0.5, 1.0, 0.2165], ["Si", 0.6667, 0.3333, 0.2165], ["Si", 0.8333, 0.6667, 0.2165], ["Si", 0.8333, 0.1667, 0.2165], ["C", 0.1667, 0.6667, 0.23], ["C", 0.3333, 0.0, 0.23], ["C", 0.1667, 0.1667, 0.23], ["C", 0.3333, 0.5, 0.23], ["C", 0.5, 0.8333, 0.23], ["C", 0.5, 0.3333, 0.23], ["C", 0.6667, 0.6667, 0.23], ["C", 0.8333, 0.0, 0.23], ["C", 0.6667, 0.1667, 0.23], ["C", 0.8333, 0.5, 0.23], ["C", 0.0, 0.8333, 0.23], ["C", 0.0, 0.3333, 0.23], ["H", 0.1667, 0.6667, 0.253], ["H", 0.3333, 0.0, 0.253], ["H", 0.1667, 0.1667, 0.253], ["H", 0.3333, 0.5, 0.253], ["H", 0.5, 0.8333, 0.253], ["H", 0.5, 0.3333, 0.253], ["H", 0.6667, 0.6667, 0.253], ["H", 0.8333, 0.0, 0.253], ["H", 0.6667, 0.1667, 0.253], ["H", 0.8333, 0.5, 0.253], ["H", 0.0, 0.8333, 0.253], ["H", 0.0, 0.3333, 0.253], ["Si", 0.2816, 0.402, 0.8366], ["Ti", 0.1371, 0.0794, 0.7566], ["O", 0.7051, 0.8897, 0.9629], ["Ti", 0.3473, 0.4771, 0.644], ["O", 0.0999, 0.1303, 0.7202], ["O", 0.117, 0.623, 0.8623], ["O", 0.1889, 0.2919, 0.7649], ["O", 0.5831, 0.1732, 0.8617], ["O", 0.2235, 0.2451, 0.8223], ["Ti", 0.4749, 0.1624, 0.7677], ["O", 0.3989, 0.8089, 0.6643], ["N", 0.5337, 0.7838, 0.7802], ["O", 0.5358, 0.2665, 0.8004], ["O", 0.0742, 0.6715, 0.6731], ["O", 0.9667, 0.5788, 0.7223], ["O", 0.238, 0.5387, 0.6694], ["Si", 0.8515, 0.0416, 0.9509], ["O", 0.8597, 0.2017, 0.6249], ["O", 0.778, 0.5207, 0.6778], ["O", 0.3309, 0.4822, 0.9166], ["Si", 0.7043, 0.9036, 0.6976], ["O", 0.373, 0.5348, 0.8146], ["O", 0.3343, 0.4994, 0.7188], ["O", 0.6775, 0.956, 0.8835], ["Ti", 0.6441, 0.4965, 0.9461], ["O", 0.1757, 0.8747, 0.8794], ["O", 0.17, 0.8016, 0.9651], ["O", 0.4676, 0.1675, 0.9166], ["O", 0.4982, 0.5055, 0.7692], ["N", 0.9438, 0.924, 0.888], ["Ti", 0.7621, 0.5828, 0.8347], ["O", 0.0799, 0.7323, 0.786], ["Ti", 0.5335, 0.9244, 0.8088], ["O", 0.3028, 0.134, 0.6244], ["Si", 0.5142, 0.6273, 0.7944], ["N", 0.0085, 0.495, 0.9599], ["N", 0.8922, 0.1341, 0.9196], ["O", 0.6267, 0.3292, 0.7501], ["O", 0.5663, 0.4622, 0.9075], ["O", 0.1302, 0.0047, 0.672], ["Si", 0.1569, 0.9969, 0.6383], ["O", 0.4984, 0.0325, 0.9643], ["O", 0.0201, 0.0405, 0.7894], ["O", 0.143, 0.4102, 0.8463], ["O", 0.0552, 0.8904, 0.7412], ["Ti", 0.6509, 0.4953, 0.6487], ["O", 0.7631, 0.3386, 0.9111], ["Si", 0.5376, 0.8166, 0.8721], ["O", 0.1915, 0.3514, 0.9651], ["Ti", 0.3872, 0.6617, 0.6998], ["O", 0.8036, 0.6434, 0.9636], ["O", 0.4692, 0.4422, 0.6672], ["O", 0.797, 0.6476, 0.6251], ["O", 0.3947, 0.781, 0.7284], ["Ti", 0.8773, 0.0428, 0.8818], ["O", 0.5403, 0.6734, 0.8834], ["O", 0.5127, 0.0051, 0.765], ["Ti", 0.9835, 0.7063, 0.7509], ["Ti", 0.0031, 0.3144, 0.6512], ["Ti", 0.6961, 0.2752, 0.8306], ["O", 0.3372, 0.1584, 0.9657], ["O", 0.6476, 0.3517, 0.6256], ["Ti", 0.3394, 0.373, 0.7447], ["O", 0.6345, 0.8407, 0.6257], ["O", 0.653, 0.6334, 0.8114], ["N", 0.1798, 0.3401, 0.6259], ["N", 0.3127, 0.6436, 0.9623], ["O", 0.3532, 0.8929, 0.8184], ["O", 0.0427, 0.5182, 0.625], ["O", 0.9834, 0.023, 0.9649], ["O", 0.3522, 0.2028, 0.7431], ["O", 0.7955, 0.6318, 0.7596], ["Si", 0.2171, 0.7502, 0.8849], ["O", 0.1703, 0.8516, 0.6255], ["Si", 0.5311, 0.8743, 0.75], ["O", 0.9254, 0.7188, 0.8509], ["O", 0.5793, 0.7332, 0.6928], ["Si", 0.0326, 0.8731, 0.8669], ["Si", 0.0302, 0.0588, 0.69], ["O", 0.7879, 0.4739, 0.807], ["Ti", 0.2039, 0.6752, 0.649], ["N", 0.4902, 0.5101, 0.9639], ["Si", 0.0661, 0.0976, 0.8222], ["Si", 0.3309, 0.4978, 0.9512], ["Ti", 0.1914, 0.8889, 0.8074], ["Si", 0.1618, 0.6562, 0.9503], ["O", 0.6585, 0.4333, 0.8574], ["O", 0.2674, 0.0319, 0.7816], ["O", 0.6777, 0.1151, 0.8133], ["Ti", 0.6623, 0.4651, 0.7761], ["O", 0.0156, 0.9897, 0.6231], ["O", 0.3872, 0.8091, 0.8807], ["O", 0.5134, 0.0003, 0.6245], ["O", 0.864, 0.9254, 0.6938], ["O", 0.1066, 0.9723, 0.8358], ["O", 0.1726, 0.6865, 0.9167], ["Si", 0.4521, 0.5069, 0.8928], ["Ti", 0.6052, 0.294, 0.8903], ["O", 0.8381, 0.1749, 0.9679], ["O", 0.9329, 0.3899, 0.6784], ["Si", 0.48, 0.1649, 0.9508], ["O", 0.6702, 0.9909, 0.6725], ["N", 0.6282, 0.3279, 0.9634], ["Ti", 0.9145, 0.3234, 0.928], ["O", 0.8773, 0.3633, 0.8483], ["O", 0.5076, 0.5197, 0.6197], ["O", 0.9525, 0.1049, 0.8435], ["O", 0.5517, 0.8204, 0.8372], ["O", 0.0277, 0.4019, 0.8969], ["Si", 0.9295, 0.5341, 0.6887], ["O", 0.0189, 0.1827, 0.6718], ["Si", 0.5551, 0.9078, 0.6467], ["O", 0.3766, 0.4091, 0.8648], ["O", 0.677, 0.9453, 0.7299], ["O", 0.3353, 0.6472, 0.621], ["Si", 0.035, 0.4476, 0.8632]]}, "structure_after_r2scan": {"lattice_angstrom": [[9.228, 5.328, 0.0], [-9.228, 5.328, 0.0], [0.0, 0.0, 46.523]], "sites_fractional": [["Si", 0.0064, 0.5015, 0.5902], ["Si", 0.167, 0.8346, 0.5886], ["Si", 0.999, 0.9973, 0.5884], ["Si", 0.1683, 0.3319, 0.5889], ["Si", 0.3345, 0.6626, 0.5866], ["Si", 0.3293, 0.1629, 0.5892], ["Si", 0.5011, 0.503, 0.5853], ["Si", 0.6602, 0.8329, 0.5904], ["Si", 0.5021, 0.9997, 0.5894], ["Si", 0.6644, 0.3349, 0.5906], ["Si", 0.8269, 0.6628, 0.5907], ["Si", 0.8381, 0.1723, 0.5902], ["C", 0.1682, 0.6691, 0.5758], ["C", 0.3352, 0.9998, 0.5759], ["C", 0.1652, 0.1644, 0.5751], ["C", 0.3323, 0.4971, 0.5734], ["C", 0.4988, 0.8336, 0.5749], ["C", 0.4974, 0.3309, 0.5758], ["C", 0.6682, 0.6716, 0.5749], ["C", 0.8315, 0.9999, 0.5775], ["C", 0.668, 0.1688, 0.5771], ["C", 0.835, 0.4993, 0.5773], ["C", 0.9972, 0.8291, 0.576], ["C", 0.0027, 0.3352, 0.5755], ["Si", 0.1665, 0.6673, 0.5349], ["Si", 0.3338, 0.9998, 0.5351], ["Si", 0.1665, 0.1666, 0.5348], ["Si", 0.3326, 0.499, 0.5339], ["Si", 0.5, 0.8334, 0.5347], ["Si", 0.4991, 0.3319, 0.535], ["Si", 0.6677, 0.6687, 0.5348], ["Si", 0.8327, 0.9998, 0.5357], ["Si", 0.6672, 0.1675, 0.5357], ["Si", 0.8338, 0.4996, 0.5359], ["Si", 0.999, 0.8317, 0.5352], ["Si", 0.0004, 0.3337, 0.5351], ["C", 0.1667, 0.5, 0.5215], ["C", 0.3333, 0.8333, 0.5215], ["C", 0.1667, 1.0, 0.5215], ["C", 0.3333, 0.3333, 0.5215], ["C", 0.5, 0.6667, 0.5215], ["C", 0.5, 0.1667, 0.5215], ["C", 0.6667, 0.5, 0.5215], ["C", 0.8333, 0.8333, 0.5215], ["C", 0.6667, 1.0, 0.5215], ["C", 0.8333, 0.3333, 0.5215], ["C", 0.0, 0.6667, 0.5215], ["C", 0.0, 0.1667, 0.5215], ["Si", 0.1667, 0.5, 0.4808], ["Si", 0.3333, 0.8333, 0.4808], ["Si", 0.1667, 1.0, 0.4808], ["Si", 0.3333, 0.3333, 0.4808], ["Si", 0.5, 0.6667, 0.4808], ["Si", 0.5, 0.1667, 0.4808], ["Si", 0.6667, 0.5, 0.4808], ["Si", 0.8333, 0.8333, 0.4808], ["Si", 0.6667, 1.0, 0.4808], ["Si", 0.8333, 0.3333, 0.4808], ["Si", 0.0, 0.6667, 0.4808], ["Si", 0.0, 0.1667, 0.4808], ["C", 0.1667, 0.6667, 0.4673], ["C", 0.3333, 0.0, 0.4673], ["C", 0.1667, 0.1667, 0.4673], ["C", 0.3333, 0.5, 0.4673], ["C", 0.5, 0.8333, 0.4673], ["C", 0.5, 0.3333, 0.4673], ["C", 0.6667, 0.6667, 0.4673], ["C", 0.8333, 0.0, 0.4673], ["C", 0.6667, 0.1667, 0.4673], ["C", 0.8333, 0.5, 0.4673], ["C", 0.0, 0.8333, 0.4673], ["C", 0.0, 0.3333, 0.4673], ["Si", 0.1667, 0.6667, 0.4267], ["Si", 0.3333, 0.0, 0.4267], ["Si", 0.1667, 0.1667, 0.4267], ["Si", 0.3333, 0.5, 0.4267], ["Si", 0.5, 0.8333, 0.4267], ["Si", 0.5, 0.3333, 0.4267], ["Si", 0.6667, 0.6667, 0.4267], ["Si", 0.8333, 0.0, 0.4267], ["Si", 0.6667, 0.1667, 0.4267], ["Si", 0.8333, 0.5, 0.4267], ["Si", 0.0, 0.8333, 0.4267], ["Si", 0.0, 0.3333, 0.4267], ["C", 1.0, 0.5, 0.4133], ["C", 0.1667, 0.8333, 0.4133], ["C", 0.0, 0.0, 0.4133], ["C", 0.1667, 0.3333, 0.4133], ["C", 0.3333, 0.6667, 0.4133], ["C", 0.3333, 0.1667, 0.4133], ["C", 0.5, 0.5, 0.4133], ["C", 0.6667, 0.8333, 0.4133], ["C", 0.5, 1.0, 0.4133], ["C", 0.6667, 0.3333, 0.4133], ["C", 0.8333, 0.6667, 0.4133], ["C", 0.8333, 0.1667, 0.4133], ["Si", 1.0, 0.5, 0.3726], ["Si", 0.1667, 0.8333, 0.3726], ["Si", 0.0, 0.0, 0.3726], ["Si", 0.1667, 0.3333, 0.3726], ["Si", 0.3333, 0.6667, 0.3726], ["Si", 0.3333, 0.1667, 0.3726], ["Si", 0.5, 0.5, 0.3726], ["Si", 0.6667, 0.8333, 0.3726], ["Si", 0.5, 1.0, 0.3726], ["Si", 0.6667, 0.3333, 0.3726], ["Si", 0.8333, 0.6667, 0.3726], ["Si", 0.8333, 0.1667, 0.3726], ["C", 0.1667, 0.6667, 0.359], ["C", 0.3333, 0.0, 0.359], ["C", 0.1667, 0.1667, 0.359], ["C", 0.3333, 0.5, 0.359], ["C", 0.5, 0.8333, 0.359], ["C", 0.5, 0.3333, 0.359], ["C", 0.6667, 0.6667, 0.359], ["C", 0.8333, 0.0, 0.359], ["C", 0.6667, 0.1667, 0.359], ["C", 0.8333, 0.5, 0.359], ["C", 0.0, 0.8333, 0.359], ["C", 0.0, 0.3333, 0.359], ["H", 0.1667, 0.6667, 0.336], ["H", 0.3333, 0.0, 0.336], ["H", 0.1667, 0.1667, 0.336], ["H", 0.3333, 0.5, 0.336], ["H", 0.5, 0.8333, 0.336], ["H", 0.5, 0.3333, 0.336], ["H", 0.6667, 0.6667, 0.336], ["H", 0.8333, 0.0, 0.336], ["H", 0.6667, 0.1667, 0.336], ["H", 0.8333, 0.5, 0.336], ["H", 0.0, 0.8333, 0.336], ["H", 0.0, 0.3333, 0.336], ["Si", 0.9981, 0.4935, 0.9974], ["Si", 0.1664, 0.826, 0.9995], ["Si", 0.9987, 0.0017, 0.0001], ["Si", 0.1693, 0.3335, 0.0002], ["Si", 0.3315, 0.6634, 0.9996], ["Si", 0.3311, 0.1638, 0.0008], ["Si", 0.499, 0.5014, 0.0015], ["Si", 0.6725, 0.8414, 0.9983], ["Si", 0.4988, 0.0021, 0.9997], ["Si", 0.6617, 0.3325, 0.0004], ["Si", 0.8301, 0.6635, 0.999], ["Si", 0.834, 0.1691, 0.0028], ["C", 0.1643, 0.6612, 0.0137], ["C", 0.3303, 0.9961, 0.0136], ["C", 0.1662, 0.1658, 0.0132], ["C", 0.3332, 0.5002, 0.0146], ["C", 0.5007, 0.8342, 0.0113], ["C", 0.4971, 0.333, 0.0145], ["C", 0.6681, 0.671, 0.0128], ["C", 0.8337, 0.0016, 0.0148], ["C", 0.6654, 0.1674, 0.0138], ["C", 0.8329, 0.4981, 0.0123], ["C", 0.9996, 0.8322, 0.0113], ["C", 0.0022, 0.3335, 0.0136], ["Si", 0.1659, 0.665, 0.0539], ["Si", 0.3325, 0.9987, 0.054], ["Si", 0.1666, 0.1666, 0.0541], ["Si", 0.3331, 0.5, 0.0545], ["Si", 0.5002, 0.8334, 0.0533], ["Si", 0.4994, 0.3333, 0.0545], ["Si", 0.6671, 0.668, 0.0537], ["Si", 0.8332, 0.9997, 0.0546], ["Si", 0.6661, 0.1669, 0.0543], ["Si", 0.8336, 0.4996, 0.0535], ["Si", 0.9998, 0.8328, 0.0533], ["Si", 0.0011, 0.3342, 0.0541], ["C", 0.1667, 0.5, 0.0675], ["C", 0.3333, 0.8333, 0.0675], ["C", 0.1667, 1.0, 0.0675], ["C", 0.3333, 0.3333, 0.0675], ["C", 0.5, 0.6667, 0.0675], ["C", 0.5, 0.1667, 0.0675], ["C", 0.6667, 0.5, 0.0675], ["C", 0.8333, 0.8333, 0.0675], ["C", 0.6667, 1.0, 0.0675], ["C", 0.8333, 0.3333, 0.0675], ["C", 0.0, 0.6667, 0.0675], ["C", 0.0, 0.1667, 0.0675], ["Si", 0.1667, 0.5, 0.1082], ["Si", 0.3333, 0.8333, 0.1082], ["Si", 0.1667, 1.0, 0.1082], ["Si", 0.3333, 0.3333, 0.1082], ["Si", 0.5, 0.6667, 0.1082], ["Si", 0.5, 0.1667, 0.1082], ["Si", 0.6667, 0.5, 0.1082], ["Si", 0.8333, 0.8333, 0.1082], ["Si", 0.6667, 1.0, 0.1082], ["Si", 0.8333, 0.3333, 0.1082], ["Si", 0.0, 0.6667, 0.1082], ["Si", 0.0, 0.1667, 0.1082], ["C", 0.1667, 0.6667, 0.1218], ["C", 0.3333, 0.0, 0.1218], ["C", 0.1667, 0.1667, 0.1218], ["C", 0.3333, 0.5, 0.1218], ["C", 0.5, 0.8333, 0.1218], ["C", 0.5, 0.3333, 0.1218], ["C", 0.6667, 0.6667, 0.1218], ["C", 0.8333, 0.0, 0.1218], ["C", 0.6667, 0.1667, 0.1218], ["C", 0.8333, 0.5, 0.1218], ["C", 0.0, 0.8333, 0.1218], ["C", 0.0, 0.3333, 0.1218], ["Si", 0.1667, 0.6667, 0.1624], ["Si", 0.3333, 0.0, 0.1624], ["Si", 0.1667, 0.1667, 0.1624], ["Si", 0.3333, 0.5, 0.1624], ["Si", 0.5, 0.8333, 0.1624], ["Si", 0.5, 0.3333, 0.1624], ["Si", 0.6667, 0.6667, 0.1624], ["Si", 0.8333, 0.0, 0.1624], ["Si", 0.6667, 0.1667, 0.1624], ["Si", 0.8333, 0.5, 0.1624], ["Si", 0.0, 0.8333, 0.1624], ["Si", 0.0, 0.3333, 0.1624], ["C", 1.0, 0.5, 0.1758], ["C", 0.1667, 0.8333, 0.1758], ["C", 0.0, 0.0, 0.1758], ["C", 0.1667, 0.3333, 0.1758], ["C", 0.3333, 0.6667, 0.1758], ["C", 0.3333, 0.1667, 0.1758], ["C", 0.5, 0.5, 0.1758], ["C", 0.6667, 0.8333, 0.1758], ["C", 0.5, 1.0, 0.1758], ["C", 0.6667, 0.3333, 0.1758], ["C", 0.8333, 0.6667, 0.1758], ["C", 0.8333, 0.1667, 0.1758], ["Si", 1.0, 0.5, 0.2165], ["Si", 0.1667, 0.8333, 0.2165], ["Si", 0.0, 0.0, 0.2165], ["Si", 0.1667, 0.3333, 0.2165], ["Si", 0.3333, 0.6667, 0.2165], ["Si", 0.3333, 0.1667, 0.2165], ["Si", 0.5, 0.5, 0.2165], ["Si", 0.6667, 0.8333, 0.2165], ["Si", 0.5, 1.0, 0.2165], ["Si", 0.6667, 0.3333, 0.2165], ["Si", 0.8333, 0.6667, 0.2165], ["Si", 0.8333, 0.1667, 0.2165], ["C", 0.1667, 0.6667, 0.23], ["C", 0.3333, 0.0, 0.23], ["C", 0.1667, 0.1667, 0.23], ["C", 0.3333, 0.5, 0.23], ["C", 0.5, 0.8333, 0.23], ["C", 0.5, 0.3333, 0.23], ["C", 0.6667, 0.6667, 0.23], ["C", 0.8333, 0.0, 0.23], ["C", 0.6667, 0.1667, 0.23], ["C", 0.8333, 0.5, 0.23], ["C", 0.0, 0.8333, 0.23], ["C", 0.0, 0.3333, 0.23], ["H", 0.1667, 0.6667, 0.253], ["H", 0.3333, 0.0, 0.253], ["H", 0.1667, 0.1667, 0.253], ["H", 0.3333, 0.5, 0.253], ["H", 0.5, 0.8333, 0.253], ["H", 0.5, 0.3333, 0.253], ["H", 0.6667, 0.6667, 0.253], ["H", 0.8333, 0.0, 0.253], ["H", 0.6667, 0.1667, 0.253], ["H", 0.8333, 0.5, 0.253], ["H", 0.0, 0.8333, 0.253], ["H", 0.0, 0.3333, 0.253], ["Si", 0.2846, 0.3795, 0.8368], ["Ti", 0.1424, 0.0617, 0.756], ["O", 0.7046, 0.8826, 0.9632], ["Ti", 0.3473, 0.4693, 0.6442], ["O", 0.0993, 0.1141, 0.7208], ["O", 0.126, 0.6045, 0.8617], ["O", 0.2006, 0.2814, 0.7648], ["O", 0.5907, 0.1542, 0.8622], ["O", 0.2286, 0.2221, 0.8228], ["Ti", 0.477, 0.1418, 0.7682], ["O", 0.3988, 0.8004, 0.6647], ["N", 0.5373, 0.763, 0.7802], ["O", 0.5373, 0.2437, 0.8007], ["O", 0.0737, 0.6642, 0.6735], ["O", 0.9662, 0.5617, 0.7222], ["O", 0.2377, 0.5304, 0.6698], ["Si", 0.8517, 0.0316, 0.9511], ["O", 0.8585, 0.1945, 0.6251], ["O", 0.7775, 0.5156, 0.6781], ["O", 0.3353, 0.4759, 0.9165], ["Si", 0.7036, 0.8916, 0.6969], ["O", 0.3779, 0.5126, 0.8149], ["O", 0.3399, 0.483, 0.7183], ["O", 0.6862, 0.9356, 0.8833], ["Ti", 0.6452, 0.4929, 0.9462], ["O", 0.1857, 0.8588, 0.8768], ["O", 0.1693, 0.7947, 0.9649], ["O", 0.4699, 0.1555, 0.9167], ["O", 0.5048, 0.4871, 0.7691], ["N", 0.9558, 0.9121, 0.8885], ["Ti", 0.7645, 0.5618, 0.8353], ["O", 0.0873, 0.7118, 0.7857], ["Ti", 0.5398, 0.9053, 0.809], ["O", 0.3029, 0.1328, 0.6244], ["Si", 0.5178, 0.6062, 0.7945], ["N", 0.0089, 0.4888, 0.9598], ["N", 0.8945, 0.1209, 0.9195], ["O", 0.6281, 0.3109, 0.7503], ["O", 0.5666, 0.4454, 0.9082], ["O", 0.1328, 0.0006, 0.6719], ["Si", 0.1577, 0.9944, 0.638], ["O", 0.4999, 0.0285, 0.9647], ["O", 0.0248, 0.026, 0.7886], ["O", 0.1447, 0.3866, 0.846], ["O", 0.0621, 0.8732, 0.7413], ["Ti", 0.6518, 0.4902, 0.6483], ["O", 0.7677, 0.3213, 0.9116], ["Si", 0.545, 0.7971, 0.8719], ["O", 0.1934, 0.3475, 0.9649], ["Ti", 0.3874, 0.6455, 0.6998], ["O", 0.803, 0.6397, 0.9638], ["O", 0.466, 0.43, 0.6669], ["O", 0.7963, 0.6442, 0.6253], ["O", 0.3949, 0.7622, 0.7291], ["Ti", 0.8864, 0.0284, 0.8819], ["O", 0.5487, 0.6541, 0.8827], ["O", 0.518, 0.9857, 0.7658], ["Ti", 0.9889, 0.6889, 0.751], ["Ti", 0.0027, 0.3068, 0.6507], ["Ti", 0.7004, 0.2545, 0.831], ["O", 0.3395, 0.1553, 0.9657], ["O", 0.6484, 0.3472, 0.6257], ["Ti", 0.3473, 0.3559, 0.7438], ["O", 0.6328, 0.8357, 0.6257], ["O", 0.6565, 0.6117, 0.8116], ["N", 0.1786, 0.3367, 0.6259], ["N", 0.3123, 0.6376, 0.9623], ["O", 0.3588, 0.8719, 0.8189], ["O", 0.0423, 0.5128, 0.6252], ["O", 0.9841, 0.016, 0.9653], ["O", 0.3523, 0.1793, 0.7432], ["O", 0.8031, 0.616, 0.7611], ["Si", 0.2241, 0.7334, 0.8841], ["O", 0.1702, 0.8494, 0.6256], ["Si", 0.5338, 0.8548, 0.7501], ["O", 0.9261, 0.6957, 0.8527], ["O", 0.5799, 0.7209, 0.6919], ["Si", 0.0373, 0.8547, 0.8666], ["Si", 0.0307, 0.0517, 0.6897], ["O", 0.7908, 0.4532, 0.8077], ["Ti", 0.204, 0.6678, 0.6491], ["N", 0.4918, 0.5061, 0.9641], ["Si", 0.0692, 0.0767, 0.8216], ["Si", 0.3336, 0.4937, 0.9511], ["Ti", 0.1972, 0.8668, 0.8075], ["Si", 0.162, 0.6496, 0.9501], ["O", 0.6606, 0.4137, 0.8582], ["O", 0.2718, 0.0117, 0.7823], ["O", 0.6836, 0.0959, 0.8135], ["Ti", 0.6675, 0.4468, 0.7764], ["O", 0.0163, 0.988, 0.6233], ["O", 0.3943, 0.7884, 0.8809], ["O", 0.5114, 0.9949, 0.6248], ["O", 0.8648, 0.917, 0.6928], ["O", 0.1022, 0.9459, 0.8344], ["O", 0.1733, 0.6763, 0.9162], ["Si", 0.4537, 0.4894, 0.893], ["Ti", 0.6102, 0.2762, 0.8908], ["O", 0.841, 0.1686, 0.9673], ["O", 0.9297, 0.381, 0.6775], ["Si", 0.4818, 0.1603, 0.951], ["O", 0.6681, 0.9819, 0.6728], ["N", 0.6291, 0.3246, 0.9633], ["Ti", 0.922, 0.313, 0.9284], ["O", 0.882, 0.3463, 0.8487], ["O", 0.5077, 0.5182, 0.62], ["O", 0.9553, 0.0834, 0.843], ["O", 0.5585, 0.8013, 0.8371], ["O", 0.034, 0.3862, 0.8969], ["Si", 0.9283, 0.5252, 0.6881], ["O", 0.0227, 0.1799, 0.6728], ["Si", 0.5529, 0.9014, 0.6467], ["O", 0.3762, 0.3874, 0.8656], ["O", 0.6785, 0.9278, 0.7299], ["O", 0.3341, 0.6438, 0.6213], ["Si", 0.0409, 0.4289, 0.8631]]}, "definitions": "The barrier for holes is the channel's valence edge less the insulator's, and that for electrons is the insulator's conduction edge less the channel's. By our own rule, the glass's valence edge passes over one filled level for every 20 anions, which in oxides usually puts it 0.2 to 0.7 eV under the highest, and with nitrogen can put it further. Its conduction edge passes over up to as many empty levels that are spread over fewer than ten atoms.", "run_times": ["r²SCAN and HSE06 on the channel's crystal (8 atoms): 8 s on 16 vCPUs (Intel Xeon).", "melt, quench and vibrations of the glass with PET-MAD, 6 runs (110 atoms): 1,489 to 2,947 s each on 4 vCPUs (AMD EPYC).", "r²SCAN relaxation of the glass in the DFT code, 6 runs (110 atoms): 223 to 643 s each on 16 vCPUs (Intel Xeon).", "levels of the glass in the DFT code, once with HSE06 and twice with dielectric-dependent PBE0, 6 runs (110 atoms): 568 to 1,059 s each on 16 vCPUs (Intel Xeon).", "melt and quench of the insulator on the channel with PET-MAD, 10 runs (284 atoms): 925 to 2,142 s each on 16 vCPUs (AMD EPYC, Intel Xeon).", "r²SCAN relaxation of the stack in the DFT code, 10 runs (380 atoms): 222 to 560 s each on 16 vCPUs (Intel Xeon)."]}